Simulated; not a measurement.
{"formula": "Ca2SnBi5", "space_group": "Imm2", "property": "relaxed structure and formation energy", "method": {"name": "r²SCAN+rVV10", "program": "dft"}, "notes": ["A learned potential took the relaxation's first steps, and DFT finished it. No distortion of lower symmetry was looked for, except any that an order of spins or orbitals brings, so the crystal may be unstable against one.", "The values with spin–orbit coupling rest on a further run, with no atom moved. All the others leave it out.", "The hull is built from a list of measured and predicted phases of these elements, in the same method. Most of those were relaxed by a learned potential and then loosely by DFT, which in a few left the potential's cell as it was.", "Without spin–orbit coupling, which lowers free atoms of Tl, Pb, Bi and Po, the cohesive energy is too high.", "The states at the Fermi level are averaged over about 0.1 eV.", "A label such as Ca1 counts that element's sites, in the structure's order.", "The formation energy is relative to fcc Ca, grey Sn and rhombohedral Bi."], "structure": {"cell": {"a": 6.887, "b": 8.114, "c": 8.54}, "sites": [["Ca", "2a", 0, 0, 0], ["Ca", "2b", 0, 0.5, 0.0568], ["Sn", "2a", 0, 0, 0.5755], ["Bi", "2b", 0, 0.5, 0.4794], ["Bi", "8e", 0.2495, 0.2802, 0.7788]], "relaxed_in": "r²SCAN+rVV10", "before_relaxation": {"source": "a calculated one from the Alexandria database", "space_group": "Imm2", "cell": {"a": 6.908, "b": 8.275, "c": 8.643}, "sites": [["Ca", "2a", 0, 0, 0], ["Ca", "2b", 0, 0.5, 0.0611], ["Sn", "2a", 0, 0, 0.5736], ["Bi", "2b", 0, 0.5, 0.4887], ["Bi", "8e", 0.2498, 0.2808, 0.7807]]}}, "values": {"formation_energy_eV_per_atom": -0.402, "energy_above_hull_meV_per_atom": 79, "cohesive_energy_eV_per_atom": 2.98, "band_gap_eV": 0.0, "states_at_fermi_level_per_eV_per_atom": 0.49, "unenhanced_sommerfeld_coefficient_mJ_per_K2_per_mol_of_atoms": 1.14, "density_g_per_cm3": 8.65, "volume_Å3_per_atom": 29.83, "magnetic_order": "none", "formation_energy_with_spin_orbit_eV_per_atom": -0.402, "band_gap_with_spin_orbit_eV": 0.0, "states_at_fermi_level_with_spin_orbit_per_eV_per_atom": 0.45, "dimensions_of_bonding": 3, "is_polar": true, "nearest_neighbours_Å": {"Bi–Bi": 3.33, "Sn–Bi": 3.34, "Ca–Bi": 3.42}, "neighbours": {"Ca1": "10 Bi (4 at 3.42, 4 at 3.44 and 2 at 3.45 Å), 1 Sn at 3.63 Å and 2 Ca at 4.09 Å", "Ca2": "9 Bi (8 at 3.43 and 1 at 3.61 Å), 2 Sn at 3.45 Å and 2 Ca at 4.09 Å", "Sn": "8 Bi (4 at 3.34 and 4 at 3.55 Å) and 3 Ca (2 at 3.45 and 1 at 3.63 Å)", "Bi1": "8 Bi (4 at 3.33 and 4 at 3.56 Å) and 3 Ca (2 at 3.45 and 1 at 3.61 Å)", "Bi2": "5 Bi at 3.33 to 3.57 Å, 2 Sn at 3.34 and 3.55 Å and 4 Ca (1 at 3.42, 2 at 3.43 and 1 at 3.44 Å)"}, "lowest_mixture_of_other_formulas": [{"formula": "CaBi2", "space_group": "Cmcm", "share_of_atoms": 0.75, "formation_energy_eV_per_atom": -0.641, "structure_is_from": "the Materials Project"}, {"formula": "Bi", "share_of_atoms": 0.125}, {"formula": "Sn", "share_of_atoms": 0.125}], "energy_above_that_mixture_meV_per_atom": 79}, "notes_on_the_results": {"notes": ["Another structure of this formula, one from Alexandria in space group Cmmm, lies 7 meV per atom below the crystal. That structure has a formation energy of −0.409 eV per atom and 29.7 Å³ per atom, and is listed with 8 atoms in its primitive cell. On its own mesh of k-points, that structure's gap is zero in r²SCAN+rVV10.", "No moments survive from a start with parallel spins."], "on_the_method": {"known_error": "On compounds with a large volume per atom in our tests, it missed measured formation enthalpies by 0.06 eV per atom and volumes by 1.7% on average. Its competing phases and elements may have used any of our builds. Put on one zero, their energies agreed within 0.13 meV per atom in nine of ten, but about one magnetic run in fifty ended in another state."}}, "run_times": {"relaxation_and_ground_state": ["The learned potential PET-MAD, first guess at the structure, which DFT may not use (8 atoms): 14 s on 4 vCPUs (Intel Xeon).", "r²SCAN+rVV10 single point, 4 runs (8 atoms): from 11 s (5×5×5 k-mesh, light settings) to 32 s (360 k-points) on 4 vCPUs (Intel Xeon), summing to 90 s.", "r²SCAN+rVV10 relaxation (8 atoms, 192 k-points, 10 steps): 28 s on 16 vCPUs (Intel Xeon).", "r²SCAN+rVV10 single point with band energies (8 atoms, 192 k-points, bands at 176 k-points): 25 s on 16 vCPUs (Intel Xeon).", "r²SCAN+rVV10 single point with density of states (8 atoms, 108 k-points, 864-point k-mesh for the density of states): 32 s on 16 vCPUs (Intel Xeon).", "r²SCAN+rVV10+SOC single point with density of states (8 atoms, 108 k-points, 864-point k-mesh for the density of states): 64 s on 16 vCPUs (Intel Xeon).", "Together these used 47 vCPU-minutes."]}}